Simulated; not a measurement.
{"step": "SiBr3* → SiBr2* + Br*", "face": "Mo(111)", "about": "Part of a network of reactions for the thermal atomic layer deposition of Mo on itself. The slab was cut from the crystal at rev-vdW-DF2's lattice (a = 3.149 Å), and is 9.7 Å thick, with its lowest 50% of atoms held. In rev-vdW-DF2 its surface energy is 8% above that of the lowest face that was tried, (110). In rev-vdW-DF2's tests of this slab with Cl, CO and an adatom, a finer k-mesh than the energies' moved an energy of adsorption by up to 0.03 eV (1.5%), a wider cell (where the site was the same) by 0.010 eV (0.6%), and more held layers by 0.06 eV (3.7%), where the percentages are of those energies' mean size.", "method": "Plane-wave PAW DFT in our DFT code. rev-vdW-DF2 made the structures and vibrations, from starts that learned potentials proposed, and r²SCAN+rVV10, optB88-vdW and RPBE are single points on those structures. optB88-vdW is close kin to rev-vdW-DF2, so their agreement shows little, and RPBE has no dispersion, so it binds large fragments too weakly. A star marks what is adsorbed. Each fragment is alone in its cell on a clean face, where a film that grows is crowded and rough. Energies are electronic, with no zero-point energy unless they say so. The slab is Mo84, with its lowest 42 atoms held, in a cell of 1.20 nm² by 25 Å, with a dipole correction. Its k-mesh is 2×2 shifted for structures and 3×3 shifted for energies, which are extrapolated from a Gaussian smearing of 0.2 eV. Each energy had a search for lower electronic states. rev-vdW-DF2's also tested for a magnet, and the other methods have spin only where it found one. Wavenumbers are with the slab held still, so by the reduced mass the stretch of a bond to one of its atoms is too low, by up to about half where that atom is much the lighter. Reactants and products are each at their lowest found, and apart, from runs that aren't among those timed here. Atoms count as bonded within 1.22 times the sum of their covalent radii plus 0.1 Å, and hollows of different stacking aren't told apart.", "search": "The learned potential PET-MAD began 18 scans and 40 guesses with the bonds half made, and refined the lowest, which it also tried at 24 other places. Another learned potential climbed from 32 copies of the lowest tops. DFT tried 2 of the lowest paths, and a lower one may exist. Moves between sites and conformers are taken to be faster than the step. One calculator jumped between all these structures, which is the likely cause of any warning on its trajectory's energy.", "known_errors": ["Against 15 barriers of small molecules on Ru, Rh, Ir and NiAl, derived from measurements (three are those of functionals that match molecular beams, one of them RPBE), the mean absolute error was 0.41 eV (46% of the mean size) in rev-vdW-DF2, 0.50 (55%) in r²SCAN+rVV10, 0.35 (39%) in optB88-vdW and 0.16 (18%) in RPBE. On average rev-vdW-DF2 put the 7 from the gas 0.56 eV (77%) too low, the 5 splittings on the surface 0.29 eV (31%) too low and the 3 recombinations 0.28 eV (22%) too high. In rev-vdW-DF2, 29 differences between them of over 0.2 eV (0.87 on average) were 58% off, and 86% had the right sign. So rev-vdW-DF2 missed our pass mark (0.2 eV and 25%, with differences under 50% off and 85% right in sign). RPBE met it. Trends between faces are barely tested. No measured case had a halogen, a precursor or a large ligand, or was on Mo or a silicide.", "A random 162 steps were searched again on PET-MAD alone, about three times as hard and from another seed. In rev-vdW-DF2 its top was over 0.1 eV lower (about 14% of a typical barrier) in 24, and that much higher in 11. Only 10 of the lower ones were converged saddles that lead to the products, and those were at most 0.5 eV lower.", "As a test of the program alone, VASP made r²SCAN+rVV10 single points on the same structures for 1099 steps of smaller fragments without spin. Its barriers differed from our DFT code's by a mean 0.004 eV (0.6% of their mean size), and by at most 0.03."], "outcome": "The top is a saddle that was converged on DFT's forces, with a negative curvature along its mode. DFT relaxations from its two sides gave the structures before and after it. Those could stop at 0.05 eV/Å, so either may be a shelf and no true minimum.", "top_above_the_reactants_eV": {"rev-vdW-DF2": 0.13, "r²SCAN+rVV10": 0.19, "optB88-vdW": 0.11, "RPBE": 0.12, "range": "0.08 eV, 58% of their mean size (0.08 eV without RPBE)"}, "reaction_energy_eV": {"rev-vdW-DF2": -0.99, "r²SCAN+rVV10": -1.05, "optB88-vdW": -1.0, "RPBE": -0.9, "range": "0.15 eV, 15% of their mean size (0.06 eV without RPBE)", "signs": "agree"}, "rates": {"about": "By transition-state theory, at kT/h over the highest in free energy of the top and the two sides, with no tunnelling, diffusion or count of equivalent paths. Where two fragments meet, a constant is per site, and is to be multiplied by both coverages. The adsorbate's atoms vibrate harmonically on a rigid slab, with imaginary modes and those under 50 cm⁻¹ raised to that, which understates the entropy of what is loosely bound.", "°C": [200, 300, 400], "forward": {"rev-vdW-DF2_zero_point_change_to_the_top_eV": -0.01, "rev-vdW-DF2_prefactor_over_the_top_at_300_°C_per_s": "4.3e+12", "log10_rate_constant_per_s": {"rev-vdW-DF2": [11.4, 11.6, 11.8], "r²SCAN+rVV10": [10.7, 11.0, 11.3], "optB88-vdW": [11.6, 11.8, 11.9], "RPBE": [11.5, 11.7, 11.9], "range": [0.9, 0.8, 0.6], "range_without_RPBE": [0.9, 0.8, 0.6]}}, "backward": {"rev-vdW-DF2_zero_point_change_to_the_top_eV": 0.0, "rev-vdW-DF2_prefactor_over_the_top_at_300_°C_per_s": "1.2e+12", "log10_rate_constant_per_s": {"rev-vdW-DF2": [0.1, 2.2, 3.7], "r²SCAN+rVV10": [-1.2, 1.2, 2.8], "optB88-vdW": [0.3, 2.3, 3.8], "RPBE": [1.2, 3.1, 4.4], "range": [2.4, 1.9, 1.6], "range_without_RPBE": [1.5, 1.1, 1.0]}}}, "in_rev-vdW-DF2": {"apart": {"SiBr3*": "Br to 1 Mo (×3); Si to 4 Mo", "Br*": "Br to 3 Mo", "SiBr2*": "Br to 1 Mo (×2); Si to 3 Mo"}, "along_the_path": {"before": {"eV_against_the_top_on_the_structures_mesh": -0.12, "parting_Si2–Br3_Å": 2.42, "bonded": "Br to 1 Mo (×3); Si to 4 Mo"}, "top": {"eV_against_the_top_on_the_structures_mesh": 0.0, "parting_Si2–Br3_Å": 3.01, "bonded": "Br to 1 Mo (×3); Si to 4 Mo"}, "after": {"eV_against_the_top_on_the_structures_mesh": -1.19, "parting_Si2–Br3_Å": 4.16, "bonded": "Br to 1 Mo (×2); Si to 3 Mo; Br to 3 Mo"}}, "at_the_top": {"bonds_to_the_slab_Å": {"Br1–Mo(s)": [2.73], "Si2–Mo(s)": [2.33, 2.92, 3.03, 3.05], "Br3–Mo(s)": [2.53], "Br4–Mo(s)": [2.73]}, "own_bonds_Å": {"Br1–Si2": 2.38, "Si2–Br4": 2.38}, "bader_charge_e": -0.87, "bader_charges_e": {"Br1": -0.56, "Si2": 0.76, "Br3": -0.5, "Br4": -0.56}, "work_function_eV": {"clean": 4.27, "with_it": 4.46}, "d_band_centre_of_the_bonded_atoms_when_clean_eV": -0.12, "largest_move_of_a_slab_atom_Å": 0.18, "wavenumbers_cm-1": "46i 23 27 31 63 81 96 104 154 189 275 379", "structure_Å": "Br1 0.00 0.00 2.77; Si2 -1.44 -1.47 1.58; Br3 -0.36 -4.04 2.69; Br4 -3.50 -1.31 2.77; Mo(s) 0.28 0.58 0.11; Mo(s) -1.44 -1.42 -0.76; Mo(s) -4.03 -0.90 0.12; Mo(s) -0.58 -3.89 0.17"}}, "run_times": ["a search for a fragment's poses with the learned potential PET-MAD (88 atoms): 524 s on 16 vCPUs (AMD EPYC).", "a search for a step's saddles with the learned potential PET-MAD (88 atoms): 480 s on 16 vCPUs (AMD EPYC).", "rev-vdW-DF2 search for a saddle and its ends in our DFT code, with the learned potential PET-MAD choosing the steps (88 atoms): 1,235 s on 16 vCPUs (AMD EPYC).", "rev-vdW-DF2 relaxation of a slab in our DFT code (84 atoms): 71 s on 16 vCPUs (Intel Xeon).", "rev-vdW-DF2 single point on a slab in our DFT code, with a search for lower electronic states, 3 runs (84 to 88 atoms): 55 to 1,378 s each on 16 vCPUs (AMD EPYC, Intel Xeon).", "r²SCAN+rVV10 single point on a slab in our DFT code, with a search for lower electronic states, 2 runs (84 to 88 atoms): 183 to 473 s each on 16 vCPUs (AMD EPYC, Intel Xeon).", "optB88-vdW single point on a slab in our DFT code, with a search for lower electronic states, 2 runs (84 to 88 atoms): 72 to 81 s each on 16 vCPUs (AMD EPYC, Intel Xeon).", "RPBE single point on a slab in our DFT code, with a search for lower electronic states, 2 runs (84 to 88 atoms): 168 to 208 s each on 16 vCPUs (Intel Xeon).", "searches for saddles and their ends with a learned potential, and not DFT (88 atoms): 31 s on one shared H100.", "rev-vdW-DF2 force constants of an adsorbate by finite differences in our DFT code (88 atoms): 567 s on 16 vCPUs (Intel Xeon)."]}